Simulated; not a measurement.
{"material": "amorphous SiO₂/largely crystalline HfO₂ with an oxide layer of 50% Dy and 50% V", "family": "dipole layers between amorphous silica and largely crystalline hafnia", "design": {"dopant": "Dy", "codopant": "V", "share": 50}, "added_cations_1e14_per_cm2": {"Dy": 3.63, "V": 3.63}, "method": "Learned potentials made this structure. NEP89 quenched the two films, and PET-MAD relaxed them, and then, with every mass set to 25 u, melted the middle of the stack at 5000 K, held it at 3200 K for 4.5 ps, cooled it to 1400 K in 9 ps and then to 100 K, and relaxed it. r²SCAN in our DFT code at 500 eV (PAW, Γ point, dipole correction) then relaxed it for up to 12 steps, towards 0.12 eV/Å. Atoms tagged 0 stayed where the potentials put them, and those tagged 2 moved as one body. The undoped stacks' and crystalline oxides' values were calculated beforehand in our DFT code, with the same PAW files. A threshold shift is the vacuum step of a blank, which is the same stack with a layer of HfO₂, less this stack's. The learned potential is poor for open 4f shells, so it melted Y in place of Dy, and only the DFT relaxation tells the two apart. There Dy is trivalent, with its 4f electrons held in the core, so their levels are left out of the gap.", "check_against_measurements": "This method missed its check: for six elements, differences between mean shifts were 0.32 V off, where 0.25 was allowed and predicting no change gives 0.44. That supports a large change's direction, and not its size. The other quantities are unchecked. Measured with Dy alone, in other stacks: about −0.25 V from a 1 nm cap, of which an unknown share reached the interface (Van Elshocht et al., Journal of Vacuum Science and Technology B 27, 209, 2009). No measured shift was compared for V.", "limits": "There is no silicon channel, gate metal or fixed charge, and the layer was put at the interface by hand. The potentials have no explicit long-range electrostatics. PET-MAD's energies favour large dipoles more than r²SCAN's do, so it probably exaggerates differences between layers. The slab's free faces can set its gap. The melt's height is fixed by an assumed volume for each oxide, which the added thickness mostly repeats.", "note": "This is one small glass. Its step scatters from glass to glass by 0.6 to 1.2 V, depending on the layer, so only the mean of many is a prediction. A state's shares are as our DFT code divides it among the atoms, and another division would give other shares.", "caution": "Some of these results are doubtful; see the notes after them.", "zero_of_the_shifts": "The blank only adds HfO₂ to HfO₂, which should shift nothing, yet its vacuum step lies 0.26 ± 0.05 V from that of the stack with no layer, for an unknown cause. So the zero of these shifts is unsure by about that much, and those from the blank were mostly more negative than the measured ones.", "threshold_shift_of_all_cells_V": {"mean": -0.297, "standard_error": 0.083, "cells": 126, "mean_from_the_stack_with_no_layer": -0.037}, "r2SCAN": {"vacuum_step_hafnia_less_silica_eV": -0.924, "slab_gap_eV": 1.613, "highest_filled_state_shares": {"O": 0.95, "Si": 0.03, "Hf": 0.01, "Dy": 0.01, "V": 0.0}, "lowest_empty_state_shares": {"O": 0.28, "Si": 0.02, "Hf": 0.01, "Dy": 0.01, "V": 0.69}, "threshold_shift_V": -0.62, "largest_force_left_eV_per_angstrom": 0.112, "dopants": {"Dy": {"effective_coordination_number": 5.6, "oxygen_bond_angstrom": 2.267, "share_of_its_oxygens_on_Si": 0.57, "share_of_its_oxygens_on_Hf": 0.57}, "V": {"effective_coordination_number": 4.15, "oxygen_bond_angstrom": 1.73, "share_of_its_oxygens_on_Si": 0.18, "share_of_its_oxygens_on_Hf": 0.76}}, "Si_O_Si_bridges": 41, "oxygens_on_one_Si": 14, "O_O_bonds": 0}, "structure_from_the_learned_potentials": {"cell_angstrom": [10.5, 10.5, 30.0], "elements": "O Si Si Si O O O Si O O O O O O O Si O O Si Si O O Si O O Si O O Si O Si O Si O Si O O O Si O O O O O Si Si O O O Si O O O O Si O O Si O O O O O Si O Si O Si Si Si O O O O O Hf O Hf O O Hf Hf Hf Hf Hf O O O Hf O O O O Hf O Hf O O O O O O O O O O O O O Hf O Hf Hf O Hf Hf O O O O Hf Hf O O O Hf O O Hf O Hf Hf Hf O O O Hf O O O O Hf O O O O O Dy O Dy Dy O O O V V O O O O V V O O O O Dy O", "tags": "111010100110101011000100100011101000011111101111011010101000010100111010111121111111212121222221221212221222122122211111211122211122221122122121111111111111111111111111", "positions_angstrom": [[1.659, 9.199, 13.112], [7.251, 8.905, 10.657], [5.627, 0.166, 14.268], [6.634, 8.382, 7.665], [9.599, 0.487, 12.015], [3.826, 2.789, 8.98], [9.414, 8.741, 13.354], [9.465, 2.589, 8.433], [0.504, 2.255, 7.969], [8.469, 7.81, 10.45], [4.486, 9.714, 13.44], [0.215, 10.23, 7.926], [6.57, 8.424, 12.012], [9.564, 5.928, 6.245], [7.454, 0.033, 10.852], [0.152, 10.073, 6.291], [3.163, 2.577, 11.592], [1.515, 10.435, 20.333], [8.408, 1.641, 5.996], [4.251, 2.934, 7.44], [5.741, 6.997, 7.667], [1.906, 6.303, 16.916], [5.97, 5.375, 7.588], [7.142, 5.053, 6.524], [5.586, 6.108, 11.181], [5.689, 0.572, 6.258], [8.088, 7.968, 7.122], [10.138, 7.206, 8.556], [0.001, 1.477, 11.109], [10.353, 2.36, 19.198], [6.358, 4.817, 10.607], [8.391, 1.663, 7.631], [3.933, 3.433, 10.465], [6.766, 9.087, 9.107], [2.854, 0.858, 6.304], [1.548, 0.157, 5.632], [4.211, 0.313, 5.588], [1.14, 0.805, 10.159], [9.962, 7.322, 10.149], [7.087, 0.238, 13.45], [3.4, 4.986, 10.603], [0.744, 2.28, 12.29], [7.794, 4.748, 11.276], [4.683, 4.481, 7.141], [0.273, 8.347, 12.679], [6.286, 2.567, 17.482], [1.666, 4.628, 12.607], [9.548, 2.332, 10.058], [3.076, 2.492, 6.379], [2.094, 3.028, 12.728], [10.392, 5.854, 10.772], [6.43, 4.784, 9.024], [0.382, 8.347, 11.039], [9.149, 4.119, 8.036], [4.104, 5.904, 11.797], [2.651, 0.53, 7.914], [6.101, 9.714, 15.496], [9.586, 7.378, 7.022], [9.504, 0.503, 5.597], [8.792, 3.213, 5.597], [6.974, 1.133, 5.407], [5.482, 3.484, 11.003], [6.045, 9.573, 6.752], [7.991, 0.761, 12.163], [5.433, 1.809, 7.295], [8.686, 4.574, 6.542], [9.694, 4.428, 12.887], [0.288, 5.431, 12.277], [8.209, 3.896, 12.582], [1.196, 0.878, 8.548], [2.644, 2.937, 14.237], [10.424, 8.464, 6.125], [5.131, 1.441, 17.207], [4.254, 4.667, 16.138], [9.355, 10.438, 19.649], [2.678, 8.204, 16.712], [10.126, 1.344, 22.778], [9.243, 1.014, 18.015], [1.368, 7.788, 20.873], [8.3, 2.733, 20.952], [1.452, 6.318, 18.999], [6.746, 4.005, 20.447], [10.135, 8.896, 20.443], [5.308, 9.738, 17.52], [6.626, 5.122, 24.166], [9.965, 4.985, 15.658], [4.877, 9.074, 24.53], [6.938, 5.852, 17.357], [4.878, 7.706, 23.06], [1.631, 3.542, 16.528], [3.122, 3.872, 22.58], [6.626, 6.59, 22.772], [10.129, 3.872, 22.583], [10.126, 5.121, 24.169], [3.124, 1.343, 22.775], [5.044, 5.662, 17.793], [4.873, 3.825, 24.531], [1.379, 9.071, 24.532], [8.99, 9.859, 16.874], [10.125, 6.591, 22.776], [5.904, 5.87, 19.812], [1.378, 3.824, 24.543], [1.375, 1.014, 24.593], [8.376, 1.018, 24.592], [6.672, 6.452, 14.62], [8.372, 6.269, 24.59], [6.633, 3.87, 22.583], [4.877, 1.016, 24.585], [6.75, 3.404, 16.171], [4.876, 2.456, 23.059], [6.633, 9.12, 22.577], [7.814, 5.372, 15.709], [1.375, 7.706, 23.057], [1.375, 6.268, 24.59], [8.377, 7.708, 23.058], [6.614, 7.673, 20.191], [4.789, 8.017, 20.951], [7.437, 1.689, 18.196], [7.908, 2.358, 12.227], [1.117, 0.799, 17.779], [10.126, 10.368, 24.163], [3.131, 9.073, 20.377], [1.481, 2.559, 20.973], [3.304, 5.318, 19.075], [3.128, 6.592, 22.776], [6.628, 10.371, 24.162], [10.128, 9.12, 22.576], [4.218, 10.115, 19.149], [3.054, 3.808, 20.441], [8.476, 7.887, 20.94], [1.375, 2.459, 23.066], [8.378, 2.46, 23.064], [3.125, 10.367, 24.162], [8.381, 3.826, 24.541], [4.111, 5.202, 13.249], [0.742, 8.682, 16.107], [3.125, 5.12, 24.167], [6.63, 1.342, 22.772], [6.675, 8.822, 18.654], [4.878, 6.268, 24.593], [8.379, 9.074, 24.533], [9.961, 3.985, 20.459], [3.125, 9.119, 22.575], [2.826, 2.343, 18.889], [5.789, 3.676, 18.568], [3.136, 7.553, 14.669], [2.43, 8.14, 18.701], [7.424, 8.321, 14.021], [9.584, 2.588, 16.687], [3.013, 1.688, 16.561], [5.307, 3.704, 14.404], [4.948, 1.566, 14.504], [0.579, 6.774, 13.158], [3.436, 10.044, 16.428], [3.241, 8.519, 13.292], [0.024, 3.966, 16.884], [4.614, 7.662, 17.248], [8.824, 7.342, 15.941], [8.415, 5.157, 20.3], [1.267, 5.063, 20.583], [1.407, 1.42, 19.377], [9.788, 8.357, 16.891], [10.225, 7.81, 18.566], [10.454, 4.876, 18.408], [4.867, 3.079, 20.967], [3.448, 7.415, 11.968], [2.399, 5.183, 15.047], [7.394, 4.15, 13.918]]}, "structure_after_r2SCAN": {"cell_angstrom": [10.5, 10.5, 30.0], "elements": "O Si Si Si O O O Si O O O O O O O Si O O Si Si O O Si O O Si O O Si O Si O Si O Si O O O Si O O O O O Si Si O O O Si O O O O Si O O Si O O O O O Si O Si O Si Si Si O O O O O Hf O Hf O O Hf Hf Hf Hf Hf O O O Hf O O O O Hf O Hf O O O O O O O O O O O O O Hf O Hf Hf O Hf Hf O O O O Hf Hf O O O Hf O O Hf O Hf Hf Hf O O O Hf O O O O Hf O O O O O Dy O Dy Dy O O O V V O O O O V V O O O O Dy O", "tags": "111010100110101011000100100011101000011111101111011010101000010100111010111121111111212121222221221212221222122122211111211122211122221122122121111111111111111111111111", "positions_angstrom": [[1.598, 9.311, 13.014], [7.248, 8.956, 10.646], [5.585, 0.341, 14.043], [6.634, 8.382, 7.665], [9.623, 0.444, 11.968], [3.826, 2.789, 8.98], [9.356, 8.703, 13.285], [9.465, 2.589, 8.433], [0.504, 2.255, 7.969], [8.448, 7.842, 10.452], [4.437, 9.849, 13.254], [0.215, 10.23, 7.926], [6.516, 8.493, 11.972], [9.564, 5.928, 6.245], [7.468, 0.093, 10.811], [0.152, 10.073, 6.291], [3.095, 2.656, 11.557], [1.111, 10.851, 20.126], [8.408, 1.641, 5.996], [4.251, 2.934, 7.44], [5.741, 6.997, 7.667], [1.691, 6.617, 16.751], [5.97, 5.375, 7.588], [7.142, 5.053, 6.524], [5.594, 6.136, 11.168], [5.689, 0.572, 6.258], [8.088, 7.968, 7.122], [10.138, 7.206, 8.556], [0.008, 1.477, 11.1], [9.908, 2.748, 19.021], [6.349, 4.827, 10.606], [8.391, 1.663, 7.631], [3.908, 3.483, 10.444], [6.766, 9.087, 9.107], [2.854, 0.858, 6.304], [1.548, 0.157, 5.632], [4.211, 0.313, 5.588], [1.162, 0.822, 10.159], [9.93, 7.345, 10.138], [7.128, 0.243, 13.388], [3.395, 5.051, 10.517], [0.704, 2.278, 12.314], [7.805, 4.704, 11.213], [4.683, 4.481, 7.141], [0.246, 8.391, 12.631], [5.894, 2.834, 17.283], [1.584, 4.649, 12.544], [9.548, 2.327, 10.053], [3.076, 2.492, 6.379], [2.038, 3.076, 12.706], [10.324, 5.88, 10.777], [6.43, 4.784, 9.024], [0.374, 8.364, 10.995], [9.149, 4.119, 8.036], [4.07, 6.006, 11.7], [2.651, 0.53, 7.914], [5.887, 10.021, 15.401], [9.586, 7.378, 7.022], [9.504, 0.503, 5.597], [8.792, 3.213, 5.597], [6.974, 1.133, 5.407], [5.442, 3.523, 11.02], [6.045, 9.573, 6.752], [8.032, 0.794, 12.128], [5.433, 1.809, 7.295], [8.686, 4.574, 6.542], [9.624, 4.533, 12.953], [0.225, 5.482, 12.278], [8.162, 3.952, 12.598], [1.196, 0.878, 8.548], [2.595, 3.017, 14.22], [10.424, 8.464, 6.125], [4.598, 1.969, 16.84], [4.018, 4.984, 16.029], [8.952, 10.84, 19.416], [2.514, 8.513, 16.526], [9.743, 1.812, 22.588], [8.832, 1.35, 17.773], [1.02, 8.243, 20.678], [7.926, 3.169, 20.738], [1.18, 6.722, 18.822], [6.385, 4.447, 20.291], [9.779, 9.33, 20.254], [5.081, 10.278, 17.378], [6.243, 5.591, 23.977], [9.652, 5.405, 15.53], [4.494, 9.543, 24.341], [6.659, 6.123, 17.263], [4.494, 8.175, 22.871], [1.228, 3.868, 16.259], [2.738, 4.341, 22.391], [6.242, 7.059, 22.582], [9.746, 4.34, 22.394], [9.742, 5.59, 23.98], [2.74, 1.811, 22.586], [4.749, 6.052, 17.631], [4.49, 4.294, 24.341], [0.995, 9.54, 24.343], [8.821, 10.252, 16.568], [9.742, 7.059, 22.586], [5.536, 6.268, 19.639], [0.994, 4.293, 24.353], [0.992, 1.482, 24.403], [7.992, 1.486, 24.402], [6.424, 6.639, 14.518], [7.989, 6.738, 24.4], [6.25, 4.338, 22.394], [4.494, 1.484, 24.395], [6.481, 3.7, 16.057], [4.493, 2.925, 22.87], [6.25, 9.588, 22.388], [7.516, 5.573, 15.633], [0.992, 8.174, 22.868], [0.991, 6.736, 24.4], [7.993, 8.177, 22.869], [6.253, 8.082, 20.04], [4.414, 8.456, 20.755], [6.829, 1.556, 17.726], [8.027, 2.382, 12.308], [0.645, 1.192, 17.59], [9.742, 10.837, 23.974], [2.796, 9.533, 20.166], [1.062, 2.972, 20.777], [3.004, 5.674, 18.915], [2.744, 7.06, 22.586], [6.245, 10.84, 23.973], [9.745, 9.589, 22.387], [3.889, 10.6, 18.957], [2.68, 4.192, 20.251], [8.116, 8.352, 20.756], [0.992, 2.927, 22.877], [7.994, 2.929, 22.875], [2.742, 10.836, 23.972], [7.998, 4.294, 24.352], [3.952, 5.359, 13.159], [0.532, 8.917, 15.908], [2.741, 5.589, 23.978], [6.246, 1.811, 22.583], [6.342, 9.217, 18.513], [4.494, 6.736, 24.403], [7.996, 9.543, 24.344], [9.598, 4.424, 20.27], [2.742, 9.588, 22.386], [2.376, 2.735, 18.691], [5.616, 3.899, 18.459], [3.111, 7.747, 14.535], [2.178, 8.527, 18.511], [7.331, 8.472, 13.994], [9.054, 3.102, 16.637], [2.49, 1.97, 16.398], [5.094, 3.859, 14.311], [5.048, 1.788, 13.943], [0.63, 6.827, 13.131], [3.173, 10.367, 16.258], [3.206, 8.657, 13.126], [-0.325, 4.369, 16.732], [4.39, 8.007, 17.134], [8.544, 7.658, 15.881], [8.073, 5.607, 20.123], [0.93, 5.486, 20.403], [0.958, 1.844, 19.202], [9.567, 8.715, 16.708], [9.96, 8.229, 18.394], [10.165, 5.289, 18.235], [4.484, 3.501, 20.784], [3.428, 7.534, 11.816], [2.238, 5.461, 14.914], [7.204, 4.317, 13.801]]}, "notes_on_the_results": {"known_limit": "Where our DFT code holds a lanthanide's 4f shell in the core, it uses pslibrary's PAW files with an added f projector. That projector was set by agreement with VASP, so a repeat in VASP isn't wholly independent. "}, "run_times": ["melt and quench of 2 cells with the learned potential PET-MAD, 64 runs (168 atoms): 2,543 to 5,725 s each on 4 vCPUs (AMD EPYC, Intel Xeon).", "r²SCAN relaxation in our DFT code, 128 runs (168 atoms): 115 to 1,198 s each on 16 vCPUs (AMD EPYC, Intel Xeon).", "HSE06 single point in our DFT code, 4 runs (168 atoms): 693 to 1,513 s each on 16 vCPUs (AMD EPYC, Intel Xeon)."]}